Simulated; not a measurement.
{"formula": "Cd2SiTe4", "space_group": "I-42m", "property": "relaxed structure and formation energy", "method": {"name": "r²SCAN+rVV10", "program": "dft"}, "notes": ["A learned potential took the relaxation's first steps, and DFT finished it. No distortion of lower symmetry was looked for, except any that an order of spins or orbitals brings, so the crystal may be unstable against one.", "The values with spin–orbit coupling rest on a further run, with no atom moved. All the others leave it out.", "The hull is built from a list of measured and predicted phases of these elements, in the same method. Most of those were relaxed by a learned potential and then loosely by DFT, which in a few left the potential's cell as it was.", "The formation energy is relative to hcp Cd, diamond Si and trigonal Te.", "Our list of phases has no other structure of this formula, so none was compared.", "The gap in r²SCAN+rVV10 is typically 20 to 30% too narrow, by our tests.", "With spin–orbit coupling a gap in r²SCAN+rVV10 is usually too narrow, so it needn't be nearer the real one than the gap without."], "structure": {"cell": {"a": 6.505, "c": 11.218}, "sites": [["Cd", "4d", 0, 0.5, 0.25], ["Si", "2a", 0, 0, 0], ["Te", "8i", 0.2431, 0.2431, 0.1038]], "relaxed_in": "r²SCAN+rVV10", "before_relaxation": {"source": "a calculated one, made by putting other elements into a structure from the Materials Project or the Crystallography Open Database and relaxing it with the learned potential PET-OMat", "space_group": "I-42m", "cell": {"a": 6.619, "c": 11.445}, "sites": [["Cd", "4d", 0, 0.5, 0.25], ["Si", "2a", 0, 0, 0], ["Te", "8i", 0.2401, 0.2401, 0.1047]]}}, "values": {"formation_energy_eV_per_atom": -0.318, "energy_above_hull_meV_per_atom": 12, "cohesive_energy_eV_per_atom": 2.82, "band_gap_eV": 1.87, "gap_is_direct": false, "least_direct_gap_eV": 1.99, "density_g_per_cm3": 5.34, "volume_Å3_per_atom": 33.91, "magnetic_order": "none", "formation_energy_with_spin_orbit_eV_per_atom": -0.311, "band_gap_with_spin_orbit_eV": 1.71, "least_direct_gap_with_spin_orbit_eV": 1.8, "dimensions_of_bonding": 3, "is_polar": false, "nearest_neighbours_Å": {"Si–Te": 2.52, "Cd–Te": 2.83}, "neighbours": {"Cd": "4 Te at 2.83 Å [CdTe₄ tetrahedron]", "Si": "4 Te at 2.52 Å [SiTe₄ tetrahedron, angles 102 to 125°]", "Te": "1 Si at 2.52 Å and 2 Cd at 2.83 Å"}, "lowest_mixture_of_other_formulas": [{"formula": "CdTe", "space_group": "F-43m", "share_of_atoms": 0.571, "formation_energy_eV_per_atom": -0.517, "structure_is_from": "the Materials Project"}, {"formula": "SiTe2", "space_group": "P2_1/c", "share_of_atoms": 0.429, "formation_energy_eV_per_atom": -0.082, "structure_is_by_analogy": true}], "energy_above_that_mixture_meV_per_atom": 12}, "notes_on_the_results": {"notes": ["Through its 4 Te, Cd shares corners with 4 Cd (Cd–Te–Cd 109°) and 4 Si. Through its 4 Te, Si shares corners with 8 Cd.", "No moments survive from a start with parallel spins.", "The band gap is indirect, from the zone-boundary point k = (0.5, 0.5, 0) to the zone-boundary point k = (0, 0, 1). The least direct gap lies at the zone-boundary point k = (0.5, 0.5, 0). Here k is in the reciprocal axes of the conventional cell."], "on_the_method": {"known_error": "On compounds with a large volume per atom in our tests, it missed measured formation enthalpies by 0.06 eV per atom and volumes by 1.7% on average. Its competing phases and elements may have used any of our builds. Put on one zero, their energies agreed within 0.13 meV per atom in nine of ten, but about one magnetic run in fifty ended in another state."}}, "run_times": {"relaxation_and_ground_state": ["The learned potential PET-MAD, first guess at the structure, which DFT may not use (7 atoms): 20 s on 4 vCPUs (Intel Xeon).", "r²SCAN+rVV10 single point, 3 runs (7 atoms): from 10 s (3×3×3 k-mesh) to 37 s (36 k-points, spin-polarised) on 4 vCPUs (Intel Xeon), summing to 69 s.", "r²SCAN+rVV10 relaxation (7 atoms, 36 k-points, 5 steps): 20 s on 4 vCPUs (Intel Xeon).", "r²SCAN+rVV10 single point with band energies, 2 runs (7 atoms, 36 k-points): 15 s (bands at 30 k-points) and 24 s (bands at 49 k-points) on 4 vCPUs (Intel Xeon).", "r²SCAN+rVV10+SOC single point with band energies (7 atoms, 3×3×3 k-mesh, bands at 7 k-points): 28 s on 4 vCPUs (Intel Xeon).", "r²SCAN+rVV10+SOC single point with band energies (7 atoms, 3×3×3 k-mesh, with a search for the band edges over many further k-points): 12 s on 16 vCPUs (Intel Xeon).", "Together these used 15 vCPU-minutes."]}}